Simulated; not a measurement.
{"formula": "CsGdMo2O8", "space_group": "P2/c", "property": "magnetic ground state among collinear orders", "method": {"name": "r²SCAN", "program": "dft", "known_error": "On compounds whose moments are Gd's in our tests, it told rightly whether a magnet has a net moment or is an antiferromagnet in 74 of 88, and gave a net moment to 14 of the 68 antiferromagnets. Its competing phases and elements may have used one too. Put on one zero, their energies agreed within 0.13 meV per atom in nine of ten, but about one magnetic run in fifty ended in another state."}, "notes": ["The moments are spins alone, and a site's is that within a sphere whose radius is about 0.4 of its atom's shortest bond.", "In a wide-gap oxide of Ti, V, Nb, Ta, Mo or W, the gap in r²SCAN is typically 0 to 15% below the measured edge of absorption, by our tests."], "caution": "Some of these results are doubtful; see the notes after them.", "structure": {"cell": {"a": 9.663, "b": 5.067, "c": 8.094, "beta": 92.84}, "sites": [["Cs", "2e", 0, 0.0563, 0.25], ["Gd", "2f", 0.5, 0.9986, 0.25], ["Mo", "4g", 0.3044, 0.4792, 0.4881], ["O", "4g", 0.1409, 0.3851, 0.9762], ["O", "4g", 0.3134, 0.2656, 0.6625], ["O", "4g", 0.3138, 0.2624, 0.3162], ["O", "4g", 0.4324, 0.2528, 0.9961]], "relaxed_in": "r²SCAN", "starting_structure": "a calculated one from the Materials Project"}, "values": {"magnetic_order": "antiferromagnetic", "kind_of_order_is_decided_in_this_method": false, "net_moment_μB_per_formula_unit": 0.0, "site_moments_μB": {"Gd": [6.87, -6.87]}, "list_of_orders": [{"order": "the ground state's order (spins opposed in all of the Gd–Gd pairs at 4.05 Å, none at 5.07 Å and none at 9.66 Å)", "energy_meV_per_magnetic_atom": -0.2}, {"order": "spins opposed in all of the Gd–Gd pairs at 4.05 Å, none at 5.07 Å and all at 9.66 Å", "energy_meV_per_magnetic_atom": -0.2}, {"order": "spins opposed in all of the Gd–Gd pairs at 4.05 Å, all at 5.07 Å and none at 9.66 Å", "energy_meV_per_magnetic_atom": -0.1}, {"order": "spins opposed in all of the Gd–Gd pairs at 4.05 Å, all at 5.07 Å and all at 9.66 Å", "energy_meV_per_magnetic_atom": -0.1}, {"order": "parallel spins", "energy_meV_per_magnetic_atom": 0}]}, "ground_state": {"method": "r²SCAN", "program": "dft", "energy_above_hull_meV_per_atom": 0}, "notes_on_the_results": {"notes": ["By their coarse meshes of k-points, the list's energies can be several meV off.", "The lowest orders that were compared lie within 1 meV per magnetic atom of each other, so in this method the crystal would order only below about 10 K, if at all, unless other pairs of spins couple more strongly.", "Learned potentials relaxed some other structures of this formula and put them higher, and DFT didn't calculate them, so one may still be lower.", "The magnetic order is undecided, since the lowest states are too close to rank with confidence. One of them has a net moment of 7.0 μB per formula unit, and the values are for another. Spins are opposed in all of the Gd–Gd pairs at 4.05 Å and in none at 5.07 Å. The spins form alternating (001) layers, 4.0 Å apart.", "This is the lowest state found from 12 collinear starts. The list's distances and energies, per Gd, are from rougher runs with fewer k-points, on the structure relaxed from parallel spins. With the full k-points, and relaxed only where that promised a gain, this state lies 0.2 meV per Gd below parallel spins. Relaxing this order promised next to no gain, so its structure is the one to which the parallel start relaxed. The list leaves out further states, from −0.1 up."]}}